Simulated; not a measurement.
{"formula": "Sc5Si3", "space_group": "P6_3/mcm", "property": "surface energy and work function", "of": {"face": "(1 0 -1 1)", "termination": "half a plane of Sc, with Si at 0.68 Å, Sc at 0.77 Å, ScSi at 1.14 Å, Sc at 1.51 Å, Si at 1.61 Å and 2 Sc at 2.25 Å beneath it as cut"}, "method": {"name": "r²SCAN on a slab", "program": "dft", "known_error": "In our r²SCAN tests, work functions were 0.2 eV too low on average and up to 0.7 (37 faces of 16 crystals), and five elements' mean surface energies within 21% of measurement; compounds' are untested."}, "notes": ["The surface stress is rough: in our test on one face of a metal, it went from 0.8 to 1.9 N/m with the mesh and the thickness.", "The cut leaves half of one plane on each side, and a face that ends in a whole plane can have very different values.", "The cut breaks 25.4 Sc–Sc (2.92 to 3.49 Å) and 22.6 Sc–Si (2.72 to 3.15 Å) bonds per nm², for the two new faces together.", "The slab is bare and stoichiometric. A learned potential (PET-OMat) chose its cut and starting positions, from which r²SCAN relaxed it. A reconstruction may have been missed, and no other thickness was tried."], "caution": "The crystal's structure or ground state is in some doubt; see the notes after the results.", "structure": {"cell": {"a": 7.888, "c": 5.834}, "sites": [["Sc", "4d", "1/3", "2/3", 0], ["Sc", "6g", 0.242, 0, 0.25], ["Si", "6g", 0.6057, 0, 0.25]], "relaxed_in": "r²SCAN", "starting_structure": "a calculated one from the Materials Project", "slab": {"atoms": 48, "thickness_A": 13.3, "surface_cell": {"a": 7.89, "b": 9.81, "gamma": 66.3}}}, "values": {"surface_energy_J_per_m2": 1.66, "work_function_eV": 3.22, "tensile_surface_stress_averaged_over_directions_N_per_m": 1.1, "outer_atoms_move_out_from_slab_middle_A": {"Sc": -0.26}}, "ground_state": {"method": "r²SCAN", "program": "dft", "energy_above_hull_meV_per_atom": 0, "magnetic_order": "none"}, "notes_on_the_results": {"notes": ["Another cut of this face gives 1.67 J/m², as the mean of its two sides.", "Another cut of this face gives 1.65 J/m².", "The remaining notes are on the crystal's structure and ground state.", "Learned potentials relaxed some other structures of this formula and put them higher, and DFT didn't calculate them, so one may still be lower."]}, "run_times": {"this_property": ["The learned potential PET-OMat, first guess at the structure, which DFT may not use (16 atoms): 9 s on 4 vCPUs (Intel Xeon).", "The learned potential PET-OMat, screening and relaxations of candidate slabs, 3 runs (at most 112 atoms): from 62 s (1 face) to 4.8 min (12 faces) on 16 vCPUs (AMD EPYC), summing to 7.4 min.", "r²SCAN relaxation in a fixed cell, 6 runs (cell with vacuum): from 81 s (32 atoms, 25 k-points, 4 steps) to 43 min (96 atoms, 12 k-points, 8 steps) on 16 vCPUs, summing to 73 min.", "r²SCAN single point, 10 runs: from 11 s (16 atoms, 588 k-points) to 19 min (96 atoms, 24 k-points, cell with vacuum) on 16 vCPUs (Intel Xeon), summing to 31 min.", "Together these used 30 vCPU-hours.", "These runs were for 6 cuts of its faces together."]}}